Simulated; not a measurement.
{"formula": "Na3LaAc2S6", "space_group": "C2/m", "property": "relaxed structure and formation energy", "method": {"name": "r²SCAN+rVV10", "program": "dft", "known_error": "On compounds with a large volume per atom in our tests, it missed measured formation enthalpies by 0.06 eV per atom and volumes by 1.7% on average."}, "notes": ["A learned potential took the relaxation's first steps, and DFT finished it. No distortion of lower symmetry was looked for, except any that an order of spins or orbitals brings, so the crystal may be unstable against one.", "The values with spin–orbit coupling rest on a further run, with no atom moved. All the others leave it out.", "The hull is built from a list of measured and predicted phases of these elements, in the same method. Most of those were relaxed by a learned potential and then loosely by DFT, which in a few left the potential's cell as it was.", "A label such as Na1 counts that element's sites, in the structure's order.", "The formation energy is relative to bcc Na, double hcp La, fcc Ac and orthorhombic S₈.", "Our list of phases has no other structure of this formula, so none was compared.", "Actinium has no stable isotope, so this crystal is radioactive.", "The gap in r²SCAN+rVV10 is typically 20 to 30% too narrow, by our tests."], "values": {"formation_energy_eV_per_atom": -2.111, "energy_above_hull_meV_per_atom": 7, "cohesive_energy_eV_per_atom": 4.92, "band_gap_eV": 2.98, "gap_is_direct": false, "least_direct_gap_eV": 3.11, "density_g_per_cm3": 4.49, "volume_Å3_per_atom": 26.35, "magnetic_order": "none", "formation_energy_with_spin_orbit_eV_per_atom": -2.11, "band_gap_with_spin_orbit_eV": 2.98, "least_direct_gap_with_spin_orbit_eV": 3.1, "dimensions_of_bonding": 3, "is_polar": false, "nearest_neighbours_Å": {"La–S": 2.91, "Na–S": 2.95, "Ac–S": 2.97}, "neighbours": {"Na1": "6 S (2 at 2.98 and 4 at 3.04 Å) [NaS₆ octahedron]", "Na2": "6 S at 2.95 to 3.09 Å [NaS₆ octahedron]", "La": "6 S at 2.91 Å [LaS₆ octahedron, angles 85 to 95°]", "Ac": "6 S (3 at 2.97, 2 at 2.98 and 1 at 2.99 Å) [AcS₆ octahedron, angles 85 to 94°]", "S1": "1 La at 2.91 Å, 3 Na (2 at 2.97 and 1 at 3.09 Å) and 2 Ac at 2.97 Å", "S2": "3 Ac (2 at 2.98 and 1 at 2.99 Å) and 3 Na (1 at 2.98 and 2 at 2.99 Å)", "S3": "2 La at 2.91 Å, 3 Na (1 at 2.95 and 2 at 3.04 Å) and 1 Ac at 2.97 Å"}, "lowest_mixture_of_other_formulas": [{"formula": "NaAcS2", "space_group": "I4_1/amd", "share_of_atoms": 0.667, "formation_energy_eV_per_atom": -2.11, "structure_is_by_analogy": true}, {"formula": "NaLaS2", "space_group": "R-3m", "share_of_atoms": 0.333, "formation_energy_eV_per_atom": -2.132, "structure_is_from": "the Materials Project"}], "energy_above_that_mixture_meV_per_atom": 7}, "structure": {"cell": {"a": 18.098, "b": 4.299, "c": 8.244, "beta": 99.58}, "sites": [["Na", "2a", 0, 0, 0], ["Na", "4i", 0.3355, 0, 0.6679], ["La", "2c", 0, 0, 0.5], ["Ac", "4i", 0.3338, 0, 0.1705], ["S", "4i", 0.1626, 0, 0.5797], ["S", "4i", 0.1669, 0, 0.0804], ["S", "4i", 0.4995, 0, 0.2612]], "relaxed_in": "r²SCAN+rVV10", "before_relaxation": {"source": "a calculated one from the Alexandria database", "space_group": "C2/m", "cell": {"a": 18.306, "b": 4.325, "c": 8.344, "beta": 100.17}, "sites": [["Na", "2a", 0, 0, 0], ["Na", "4i", 0.336, 0, 0.6682], ["La", "2c", 0, 0, 0.5], ["Ac", "4i", 0.3337, 0, 0.1705], ["S", "4i", 0.1613, 0, 0.5826], ["S", "4i", 0.1679, 0, 0.0774], ["S", "4i", 0.4983, 0, 0.2643]]}}, "notes_on_the_results": {"notes": ["Through its 6 S, Na1 shares edges with 6 Na, 2 La and 4 Ac, and corners with 4 La and 2 Ac. Through its 6 S, Na2 shares edges with 6 Na, 2 La and 4 Ac, and corners with 1 La and 5 Ac. Through its 6 S, La shares edges with 6 Na, 2 La and 4 Ac, and corners with 6 Na. Through its 6 S, Ac shares edges with 6 Na, 2 La and 4 Ac, and corners with 6 Na.", "No moments survive from a start with parallel spins.", "The band gap is indirect, from a point near k = (0.2, 0.14, 0.03) to the zone-boundary point k = (0.5, 0.5, 0). The least direct gap lies at a point near k = (0.66, 0, 0.05). Here k is in the reciprocal axes of the conventional cell."]}, "run_times": {"relaxation_and_ground_state": ["The learned potential PET-MAD, first guess at the structure, which DFT may not use (12 atoms): 10 s on 4 vCPUs (AMD EPYC).", "r²SCAN+rVV10 single point, 2 runs (12 atoms): 26 s (25 k-points) and 95 s (36 k-points, spin-polarised) on 4 vCPUs (Intel Xeon).", "r²SCAN+rVV10 single point (12 atoms, 144 k-points): 15 s on 16 vCPUs (AMD EPYC).", "r²SCAN+rVV10 relaxation (12 atoms, 36 k-points, 7 steps): 47 s on 16 vCPUs (AMD EPYC).", "r²SCAN+rVV10 single point with band energies, 3 runs (12 atoms, 36 k-points): from 9 s (bands at 86 k-points) to 15 s (bands at 41 k-points) on 16 vCPUs, summing to 34 s.", "r²SCAN+rVV10+SOC single point with band energies (12 atoms, 25 k-points, bands at 12 k-points): 49 s on 16 vCPUs (Intel Xeon).", "Together these used 47 vCPU-minutes."]}}